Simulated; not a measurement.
{"formula": "Y2Mg", "space_group": "Cmcm", "property": "surface energy and work function", "of": {"face": "(0 1 0)", "termination": "Mg, with Y at 0.32 Å beneath it as cut"}, "method": {"name": "r²SCAN on a slab", "program": "dft", "known_error": "In our r²SCAN tests, work functions were 0.2 eV too low on average and up to 0.7 (37 faces of 16 crystals), and five elements' mean surface energies within 21% of measurement; compounds' are untested."}, "notes": ["The surface stress is rough: in our test on one face of a metal, it went from 0.8 to 1.9 N/m with the mesh and the thickness.", "The cut breaks 19.4 Y–Mg (3.29 Å) and 9.7 Mg–Mg (3.62 Å) bonds per nm², for the two new faces together.", "The slab is bare and stoichiometric. A learned potential (PET-OMat) chose its cut and starting positions, from which r²SCAN relaxed it. A reconstruction may have been missed, and no other thickness was tried."], "caution": "The crystal's structure or ground state is in some doubt; see the notes after the results.", "values": {"surface_energy_J_per_m2": 0.96, "work_function_eV": 3.54, "tensile_surface_stress_averaged_over_directions_N_per_m": 0.2, "outer_atoms_move_out_from_slab_middle_A": {"Mg": 0.07}}, "structure": {"cell": {"a": 3.767, "b": 17.163, "c": 5.47}, "sites": [["Y", "4c", 0, 0.0881, 0.25], ["Y", "4c", 0, 0.7726, 0.25], ["Mg", "4c", 0, 0.4308, 0.25]], "relaxed_in": "r²SCAN", "starting_structure": "a calculated one from the Alexandria database", "slab": {"atoms": 12, "thickness_A": 17.2, "surface_cell": {"a": 3.77, "b": 5.47, "gamma": 90.0}}}, "ground_state": {"method": "r²SCAN", "program": "dft", "energy_above_hull_meV_per_atom": 8, "magnetic_order": "none"}, "notes_on_the_results": {"notes": ["The remaining notes are on the crystal's structure and ground state.", "Only estimates put some other structures of this formula higher, so one may still be lower. They rest on stored DFT results in the DFT code's r²SCAN."]}, "run_times": {"this_property": ["The learned potential PET-OMat, first guess at the structure, which DFT may not use (6 atoms): 5 s on 4 vCPUs (AMD EPYC).", "The learned potential PET-OMat, screening and relaxations of candidate slabs, 3 runs (at most 112 atoms): from 44 s (1 face) to 2.6 min (14 faces) on 16 vCPUs (AMD EPYC), summing to 4.3 min.", "r²SCAN relaxation in a fixed cell, 3 runs (cell with vacuum): from 19 s (12 atoms, 70 k-points, 4 steps) to 52 s (18 atoms, 50 k-points, 6 steps) on 16 vCPUs, summing to 91 s.", "r²SCAN single point, 6 runs: from 18 s (6 atoms, 1,260 k-points) to 49 s (18 atoms, 90 k-points, cell with vacuum) on 16 vCPUs (Intel Xeon), summing to 3.4 min.", "Together these used 2.5 vCPU-hours.", "These runs were for 3 cuts of its faces together."]}}